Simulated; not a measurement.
{"film": "amorphous In–Ga–Zn oxide (In:Ga:Zn = 4:1:1)", "defect": "one added H", "method": "Plane-wave PAW DFT in VASP 6.6.1, with the potentials In_d, Ga_d_GW, Zn, O and H, at 450 eV, in a periodic amorphous cell of about 72 metal atoms, made self-consistent at the one k-point (¼, ¼, ¼). Each run begins with a rough one in PBEsol, which in a charged cell gives a BRMIX warning, as it starts from neutral atoms. Every run is a single point at a structure that r²SCAN relaxed in our DFT code, in a cell that a learned potential had quenched. A defect's structure is a minimum from a search about one site. It needn't be the lowest there, nor its charge the stable one. The cell has one defect for about 100 O, and a uniform background cancels any charge. Its O are matched to the perfect film's by the least movement, which also names any vacant site, and a distance from the defect is from the nearest of that site and its H. The O K edge is the absorption of X-rays by one O's 1s electron, in the dipole approximation, as the mean of three polarisations. The cell is made self-consistent, without spin, with a whole 1s electron or half of one taken from that O and from the cell, in the meta-GGA r²SCAN or LAK. With that density held, the empty levels are found at four special k-points. A line's energy is its level, plus the cost in total energy of the whole hole in the same functional, plus one constant for each method, which puts crystalline ZnO's highest peak at 537.6 eV, the median of seven published spectra, which span 1.1 eV. Lines are Gaussians, 1 eV wide at half height, and there are no vibrations or excitations of a second electron. Everything is for 528 to 548 eV. The edge is where the cross-section first reaches 0.25 Mb, the mean energy is weighted by it, and a peak is a maximum that stands out by 3% of the highest. An initial-state shift is the depth of r²SCAN's 1s level with no hole, less the mean in the perfect cell. For that, the levels of the half of the atoms that lie furthest from the defect are aligned with the perfect cell's. The O is the hydroxyl's, or at a vacancy the one within 4 Å whose level the vacancy changes most, up or down. It's compared with the O at the same site of the perfect film. A film's spectrum would be the mean over all its O. The initial-state shifts aren't corrected for the charged defect's periodic images or background. In, Ga and Zn count as bonded to O within 2.65, 2.35 and 2.5 Å, and to H within 2.45, 2.2 and 2.25, and H to O within 1.3.", "film's_making": "The film is modelled by 7 cubic, periodic and stoichiometric cells of 174 atoms, with no surface and no hydrogen of their own. A learned potential cooled each from a melt, at 10 K/ps from 1,900 to 700 K, at no pressure. 1 more of this film's cells was dropped for beginning to crystallise. r²SCAN relaxed the cells to zero pressure, though a cube keeps a shear stress of about 1 GPa, and aged them: it put a vacancy (neutral, and +2) or a proton at each O, or a hydride beside each metal atom, relaxed, undid that and relaxed again, and kept any form that was over 0.04 eV lower with no O–O or metal–metal bond. A wider search can still find lower ones. A sputtered or ALD film isn't made so, and its structure may differ.", "known_errors": "At three sites in r²SCAN with a whole hole, a 3×3×3 mesh in place of the four k-points changed the cross-section by 1% on average, and moved the edge and peaks by at most 0.1 eV, though a faint peak can come or go. No larger cell was tried, and no second code has repeated a spectrum.", "lab_check": "Six measured peaks of crystalline β-Ga₂O₃, In₂O₃ and Mg(OH)₂ were compared with our nearest ones. On the scale that we had fixed beforehand, from the highest peaks of ZnO and MgO, r²SCAN's with a whole hole were 1.0 eV off on average, or 30% of the peaks' spacing, which misses our bar of 15%. That matched different peaks of MgO, so after seeing the spectra we set the scale here on ZnO alone. On it the miss is 0.5 eV (15%) with a whole hole in either functional, which is no fresh test. Half a hole does as well on the oxides, but gives no separate first peak in the hydroxide. The heights weren't checked, and we found no measured spectrum of a film like these or of a defect.", "series": "O K edges: added H atoms in amorphous In–Ga–Zn oxide (In:Ga:Zn = 4:1:1)", "cell": {"name": "cell 1, site 140", "atoms_with_no_defect": "In48 Ga12 Zn12 O102", "side_Å": 13.16, "film's_density_g/cm³": 6.37}, "charge": "+1", "hydrogen_is": "a hydroxyl", "atoms_within_4_Å_of_the_defect_or_described_below,_by_their_numbers_in_this_cell,_xyz_in_Å": "H 174: 0.00 0.00 0.00; O 112: 0.52 0.33 -0.79; O 88: -0.56 -0.20 1.55; In 7: 2.41 -0.68 -1.00; In 39: -0.20 0.28 -2.73; In 34: 1.12 0.81 2.51; In 42: -2.28 1.05 1.58; O 124: 2.78 -0.14 1.14; O 84: -1.70 2.54 0.26; O 130: 1.53 2.39 1.18; In 21: 0.25 3.09 -0.29; Ga 51: -1.00 -1.34 3.00; O 162: -0.64 -3.43 -0.48; O 80: -0.83 -1.70 -3.05; O 86: -2.14 0.97 -2.82; O 136: 1.74 -0.99 -3.14; O 169: 2.51 -2.69 -0.57; O 98: 3.25 1.19 -1.44; Zn 69: -1.89 -2.77 -1.85; O 153: -0.88 1.70 3.39; O 170: 0.96 -1.19 3.63; O 96: -2.98 -0.86 2.49", "about_this_form": ["The film doesn't go back once this defect is undone, so its changes include a lasting rearrangement."], "O": "atom 112", "is": "a hydroxyl's O", "neighbours_(and_how_many_O_each_metal_has)": "In at 2.07 Å (5 O), In at 2.16 Å (6 O); H at 0.999 Å", "from_the_defect_Å": 1.0, "in_the_perfect_film": "In at 2.02 Å (4 O), In at 2.06 Å (5 O), In at 2.23 Å (6 O)", "moved_from_there_Å": 0.51, "initial-state_shift_in_r²SCAN_eV": 0.75, "of_which_the_change_from_the_perfect_film_eV": 0.96, "absorption_in_the_perfect_film": {"cross-section_in_Mb_at_every_0.5_eV_from_528_eV": {"r²SCAN, whole hole": "0.00 0.00 0.00 0.01 0.05 0.14 0.27 0.42 0.58 0.71 0.79 0.75 0.72 0.75 0.71 0.65 0.68 0.79 0.75 0.66 0.64 0.64 0.64 0.58 0.48 0.40 0.37 0.35 0.33 0.32 0.35 0.39 0.38 0.33 0.30 0.28 0.28 0.32 0.34 0.37 0.37", "r²SCAN, half a hole": "0.00 0.00 0.00 0.02 0.07 0.16 0.28 0.42 0.58 0.72 0.79 0.78 0.82 0.84 0.82 0.79 0.87 0.90 0.85 0.83 0.83 0.82 0.85 0.76 0.62 0.53 0.49 0.46 0.41 0.38 0.42 0.45 0.42 0.38 0.34 0.32 0.34 0.36 0.38 0.38 0.39", "LAK, whole hole": "0.00 0.00 0.00 0.01 0.07 0.17 0.28 0.42 0.57 0.69 0.76 0.72 0.70 0.75 0.70 0.62 0.65 0.76 0.73 0.65 0.64 0.64 0.62 0.56 0.46 0.39 0.36 0.35 0.34 0.34 0.37 0.40 0.37 0.31 0.28 0.27 0.27 0.31 0.33 0.35 0.36"}, "peaks_in_eV_(and_Mb)": {"r²SCAN, whole hole": "533.1 (0.79), 534.5 (0.75), 536.6 (0.79), 543.6 (0.40)", "r²SCAN, half a hole": "534.5 (0.84), 536.4 (0.91), 543.4 (0.45)", "LAK, whole hole": "533.1 (0.76), 534.5 (0.75), 536.6 (0.76), 543.5 (0.40)"}, "edge_eV": {"r²SCAN, whole hole": 530.93, "r²SCAN, half a hole": 530.89, "LAK, whole hole": 530.87}, "mean_energy_eV": {"r²SCAN, whole hole": 538.07, "r²SCAN, half a hole": 538.2, "LAK, whole hole": 538.04}}, "absorption_with_the_defect": {"cross-section_in_Mb_at_every_0.5_eV_from_528_eV": {"r²SCAN, whole hole": "0.00 0.00 0.00 0.00 0.00 0.00 0.00 0.01 0.04 0.09 0.19 0.34 0.56 0.80 0.81 0.66 0.66 0.79 0.87 0.87 0.91 0.93 0.99 1.15 1.16 0.98 0.77 0.61 0.53 0.48 0.40 0.34 0.32 0.30 0.30 0.31 0.29 0.28 0.29 0.31 0.32", "r²SCAN, half a hole": "0.00 0.00 0.00 0.00 0.00 0.00 0.01 0.02 0.06 0.12 0.19 0.32 0.52 0.75 0.79 0.69 0.65 0.69 0.71 0.78 0.81 0.74 0.77 0.87 1.02 1.20 1.19 1.09 1.01 0.86 0.70 0.61 0.49 0.42 0.40 0.36 0.34 0.35 0.35 0.35 0.35", "LAK, whole hole": "0.00 0.00 0.00 0.00 0.00 0.00 0.00 0.01 0.03 0.09 0.18 0.31 0.53 0.80 0.88 0.73 0.66 0.77 0.88 0.86 0.88 0.89 0.93 1.10 1.12 0.92 0.72 0.60 0.53 0.48 0.42 0.36 0.33 0.31 0.30 0.31 0.30 0.28 0.29 0.30 0.31"}, "peaks_in_eV_(and_Mb)": {"r²SCAN, whole hole": "534.7 (0.84), 539.7 (1.19)", "r²SCAN, half a hole": "534.8 (0.80), 537.8 (0.81), 540.7 (1.22)", "LAK, whole hole": "534.9 (0.89), 539.8 (1.15)"}, "edge_eV": {"r²SCAN, whole hole": 533.24, "r²SCAN, half a hole": 533.26, "LAK, whole hole": 533.3}, "mean_energy_eV": {"r²SCAN, whole hole": 539.33, "r²SCAN, half a hole": 539.92, "LAK, whole hole": 539.34}}, "change_from_the_perfect_film_eV": {"edge": {"r²SCAN, whole hole": 2.31, "r²SCAN, half a hole": 2.38, "LAK, whole hole": 2.43}, "mean energy": {"r²SCAN, whole hole": 1.27, "r²SCAN, half a hole": 1.72, "LAK, whole hole": 1.3}}, "run_times": ["r²SCAN ground state, with core levels and field gradients, in VASP, 2 runs (174 to 175 atoms): 475 to 732 s each on 16 vCPUs (AMD EPYC, Intel Xeon).", "r²SCAN single point with a core hole, and its absorption at that density, in VASP, 2 runs (174 to 175 atoms): 2,047 to 2,158 s each on 16 vCPUs (AMD EPYC, Intel Xeon).", "r²SCAN single point with half a core hole, and its absorption at that density, in VASP, 2 runs (174 to 175 atoms): 2,112 to 2,562 s each on 16 vCPUs (AMD EPYC, Intel Xeon).", "LAK single point with a core hole, and its absorption at that density, in VASP, 2 runs (174 to 175 atoms): 2,404 to 2,900 s each on 16 vCPUs (AMD EPYC, Intel Xeon).", "LAK ground state, with core levels and field gradients, in VASP, 2 runs (174 to 175 atoms): 949 to 956 s each on 16 vCPUs (AMD EPYC, Intel Xeon)."]}